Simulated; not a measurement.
{"formula": "SrCaNF", "space_group": "R3m", "property": "large polarons", "method": {"name": "r²SCAN, by Fröhlich's model and Feynman's solution of it, from the band masses, the Born charges and the vibrations at Γ", "program": "dft", "known_error": "In our tests on six simple semiconductors and halides, the electrons' coupling lay within 20% of the value that follows from measurements in five (listed by Devreese, arXiv:cond-mat/0004497) and was half of it in CuCl (whose measured phonon we took from memory), and holes, edges of d or f bands and compounds of Pb, Bi or Po weren't tested."}, "notes": ["Masses are in electron masses, at the polar phonons' energy from each band edge, and α is the Fröhlich coupling. The model leaves out short-range forces, which can trap a carrier whatever its α.", "Here k is in the reciprocal vectors of the cell that is given.", "The remaining notes are on the crystal's structure and ground state.", "The gap in r²SCAN is typically 20 to 30% too narrow, by our tests."], "values": {"electron_frohlich_coupling": 2.02, "electron_polaron_binding_meV": 106, "electron_polaron_mass_m_e": 0.64, "hole_frohlich_coupling": 7.92, "hole_polaron_binding_meV": null, "hole_polaron_mass_m_e": null, "mean_longitudinal_polar_phonon_meV": 51}, "structure": {"cell": {"a": 3.644, "c": 17.791}, "sites": [["Sr", "3a", 0, 0, 0], ["Ca", "3a", 0, 0, 0.4805], ["N", "3a", 0, 0, 0.7462], ["F", "3a", 0, 0, 0.2378]], "relaxed_in": "r²SCAN", "starting_structure": "a calculated one from the Open Quantum Materials Database"}, "ground_state": {"method": "r²SCAN", "program": "dft", "energy_above_hull_meV_per_atom": 21, "magnetic_order": "none"}, "notes_on_the_results": {"notes": ["ε∞ is 4.15 and ε₀ is 18.7, and 1/ε∞ − 1/ε₀, as a mean over directions, is 0.187. The longitudinal polar modes that screen most lie between 25 and 64 meV.", "Electrons, at Γ: the conductivity mass is 0.43, and α uses ⟨√m⟩² = 0.42. Summed over the polar modes, α is 2.02, and with a mean phonon of 51 meV the length √(ħ/2mω) is 13.3 Å. The polaron is bound by 106 meV, and its mass is 0.64.", "Holes, at a point near k = (0.38, 0, 1.18): the conductivity mass is 4.5, and α uses ⟨√m⟩² = 6.4. Summed over the polar modes, α is 7.92, and with a mean phonon of 51 meV the length √(ħ/2mω) is 3.4 Å. The polaron is bound by 485 meV, and its mass is 330. With the band's anisotropy, the coupling adds to the polaron's mass, to first order, as α = 12.61 would in a round band. By direction and band, the masses run from about 1.4 to 38 or more, so one mass stands for them only roughly. The polaron's binding and mass count as no value, since so strongly coupled a carrier may well trap itself and hop, which a large polaron's model doesn't describe. Many carriers would lie further from the edge than the band was followed, so the conductivity mass and the polaron's mass are rough.", "Each band within 0.12 eV of an edge is calculated out to 0.4 Å⁻¹ from it, and interpolated smoothly between the calculated directions. The conductivity mass is from the carriers' mean squared speed in those bands, by Boltzmann's weights. Their kT is set to two fifths of the phonons' energy, so that a parabolic band's current would be carried at that energy.", "For the coupling and the range of masses, a band is taken as a parabola in each direction, which understates α and the polaron's mass where it flattens further out. Where it doesn't reach the phonons' energy, the parabola is fitted where it comes nearest to that, and is rough. In the coupling, a split-off band counts by its Boltzmann factor at 300 K, or is left out if it's over 0.04 eV away and flat in some direction. A polaron's mass is the conductivity mass times the factor that Feynman's whole solution gives for the ellipsoid that best fits its band."]}, "run_times": {"this_property": ["r²SCAN DFPT Γ-point phonons, permittivity and Born charges with their ground state (4 atoms, 242 k-points, further k-points of its own for the field's response): 27 s on 4 vCPUs (Intel Xeon).", "r²SCAN single point with band energies, 3 runs (4 atoms, 196 k-points): from 5 s (bands at 1 k-point) to 11 s (bands at 197 k-points) on 4 vCPUs (Intel Xeon), summing to 24 s.", "Together these used 3.4 vCPU-minutes."]}}